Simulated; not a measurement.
{"material": "ScGa on AlAs(001)", "family": "metallic compounds on III–V and II–VI semiconductors", "design": {"semiconductor": "AlAs", "face": "(001)", "contact": "ScGa"}, "name": "ScGa on AlAs(001)", "semiconductor": "AlAs", "semiconductor_face": "(001)", "contact": "ScGa", "contact_structure": "relaxed from COD 2310243", "contact_space_group": "Cmcm", "spin": "none, so any magnetic order is left out", "terminating_element": null, "segregated_element": null, "method": "Periodic cells of alternating semiconductor and contact, each with two interfaces and its own orientation of the contact, which takes the strain. The learned potential PET-MAD chose each cell's endings and arrangement. Our DFT code then relaxed all but the semiconductor's middle in r²SCAN (PAW, 480 eV). A barrier joins r²SCAN's Fermi level to the bulk's HSE06 band edges through the electrostatic potential in that middle, with spin–orbit coupling in the valence edge. It and the interface energy are means of the cell's two interfaces. The interface energy is against the bulk semiconductor and the strained contact, whose strain energy is the learned potential's, at the chemical potentials given, which are in the middle of any range that is left free, and against the pure element for any added atoms. That with no reservoir has each cell at the potentials that favour it least, of those that the two crystals allow. A relaxation has settled once its forces are under 0.12 eV/Å and the next step promises under 0.03 eV, or once they are under 0.35 eV/Å and two steps have gained under 0.03 eV.", "check_against_measurements": {"summary": "This method failed its comparison with measurements on such contacts. Against 47 published barriers of cleanly laid contacts on III–V crystals, nearly all pure metals and two on an antimony-covered face, it was 0.30 eV off (root mean square), and 0.19 eV too low on average. The difference between two contacts on one crystal was 0.22 eV off, which is worse than the 0.17 eV of predicting none, though the difference between two semiconductors under one metal did beat that. These compounds, the ordered alloys and interface energies are unchecked. So these values are this method's, and aren't known to be a real contact's.", "properties": {}}, "notes": ["arsenic's chemical potential is against its layers as r²SCAN relaxed them, which lie much further apart than in grey arsenic", "every interface is clean and at 0 K; the search lets the outer 3 to 4 Å of each crystal mix, which for a reactive metal can take up most or all of the contact, as that may be only 11 Å thick", "the search is short and can miss the lowest arrangement, and the barriers have no image lowering or band bending", "the k-mesh is shifted to leave out the zone's centre, so states at a band's very edge aren't sampled; a negative barrier means that the Fermi level lies in the band, and its size is rough", "VASP supplied the band edges' small steps from the k-mesh to the true extrema, and the spin–orbit shift"], "caution": "Some of these results are doubtful; see the notes after them.", "electron_barrier_eV": 0.3, "hole_barrier_eV": 1.7, "hse06_band_gap_eV": 1.99, "interface_energy_J_per_m2": -0.53, "interface_energy_with_no_reservoir_J_per_m2": 0.62, "values_are": "means over the cells", "cells_without_a_result": 0, "barrier_standard_error_eV": 0.2, "barrier_standard_error_is": "from the difference between a cell's two interfaces", "chemical_potentials_against_the_elements_eV": {"Al": -0.63, "As": -0.63, "Sc": -0.7, "Ga": -0.7}, "cells": [{"contact_face": "(010)", "contact_strains_percent": [3.8, -0.8], "area_angstrom2": 64.4, "formula": "Al31As36Ga16Sc24", "electron_barrier_eV": 0.23, "hole_barrier_eV": 1.76, "interface_energy_J_per_m2": -0.59, "rough_electron_barriers_at_the_semiconductors_upper_and_lower_faces_from_the_field_in_its_middle_eV": [0.63, -0.18], "k_mesh": [4, 4, 1], "largest_force_eV_per_angstrom": 0.031, "relaxation_settled": true, "thickest_mixed_layer_angstrom": 0.0, "contact_atoms": 40, "contact_atoms_over_3.6_angstrom_from_the_semiconductors": 24, "structure_from_the_learned_potential": {"lattice_angstrom": [[8.028, 0.0, 0.0], [0.0, 8.028, 0.0], [-1.999, -2.012, 36.285]], "species": ["Ga", "Ga", "Ga", "Ga", "Sc", "Sc", "Sc", "Sc", "Sc", "Sc", "Sc", "Sc", "As", "As", "As", "As", "Al", "Al", "Al", "Al", "As", "As", "As", "As", "Al", "Al", "Al", "Al", "As", "As", "As", "As", "Al", "Al", "Al", "Al", "As", "As", "As", "As", "Al", "Al", "Al", "Al", "As", "As", "As", "As", "Al", "Al", "Al", "Al", "As", "As", "As", "As", "Al", "Al", "Al", "Al", "As", "As", "As", "As", "Al", "Al", "Al", "Al", "As", "As", "As", "As", "Al", "Al", "Al", "As", "As", "As", "As", "Sc", "Sc", "Sc", "Sc", "Sc", "Sc", "Sc", "Sc", "Ga", "Ga", "Ga", "Ga", "Ga", "Ga", "Ga", "Ga", "Sc", "Sc", "Sc", "Sc", "Sc", "Sc", "Sc", "Sc", "Ga", "Ga", "Ga", "Ga"], "cartesian_positions_angstrom": [[1.998, 8.033, -14.938], [1.998, 4.011, -14.938], [6.012, 8.034, -14.937], [6.012, 4.012, -14.937], [8.02, 2.01, -14.356], [4.003, 2.01, -14.356], [4.005, 6.024, -14.356], [8.018, 6.024, -14.356], [2.003, 8.033, -12.214], [2.003, 4.018, -12.214], [6.017, 8.032, -12.213], [6.018, 4.018, -12.213], [8.025, 2.011, -11.551], [4.011, 2.011, -11.552], [4.011, 6.025, -11.552], [8.025, 6.025, -11.552], [6.02, 6.019, -9.944], [6.021, 2.005, -9.944], [2.007, 2.005, -9.944], [2.007, 6.019, -9.944], [2.005, 8.025, -8.549], [6.019, 8.025, -8.549], [6.019, 4.011, -8.549], [2.005, 4.011, -8.548], [4.012, 0.001, -7.098], [8.026, 4.015, -7.097], [8.026, 0.001, -7.097], [4.012, 4.015, -7.097], [4.014, 6.021, -5.708], [4.014, 2.007, -5.708], [8.028, 6.021, -5.708], [8.028, 2.007, -5.708], [6.021, 2.007, -4.257], [6.021, 6.021, -4.257], [2.007, 2.007, -4.257], [2.007, 6.021, -4.257], [6.021, 4.014, -2.838], [6.021, 0.0, -2.838], [2.007, 4.014, -2.838], [2.007, 0.0, -2.838], [0.0, 0.0, -1.419], [0.0, 4.014, -1.419], [4.014, 0.0, -1.419], [4.014, 4.014, -1.419], [0.0, 2.007, 0.0], [0.0, 6.021, 0.0], [4.014, 2.007, 0.0], [4.014, 6.021, 0.0], [2.007, 6.021, 1.419], [2.007, 2.007, 1.419], [6.021, 6.021, 1.419], [6.021, 2.007, 1.419], [2.007, 0.0, 2.838], [2.007, 4.014, 2.838], [6.021, 0.0, 2.838], [6.021, 4.014, 2.838], [4.014, 4.014, 4.257], [4.014, 0.0, 4.257], [8.028, 4.014, 4.257], [8.028, 0.0, 4.257], [4.013, 6.028, 5.686], [4.014, 1.999, 5.686], [8.027, 6.037, 5.702], [8.028, 1.989, 5.703], [2.016, 6.132, 7.101], [2.018, 1.894, 7.103], [6.009, 6.134, 7.102], [6.01, 1.896, 7.102], [2.012, 4.013, 8.398], [6.018, 4.015, 8.398], [2.246, 8.024, 8.666], [5.778, 8.028, 8.665], [8.026, 0.003, 9.472], [0.002, 4.015, 9.742], [4.016, 4.016, 9.754], [-0.0, 6.05, 11.296], [-0.001, 1.981, 11.298], [4.015, 2.102, 11.409], [4.015, 5.928, 11.409], [2.176, 0.001, 11.566], [5.856, 8.028, 11.566], [2.029, 4.015, 11.944], [6.003, 4.014, 11.945], [0.003, 6.017, 14.058], [0.003, 2.004, 14.059], [4.017, 6.008, 14.108], [4.016, 2.012, 14.109], [6.02, 8.022, 14.542], [2.013, 8.022, 14.542], [1.996, 4.008, 14.669], [6.037, 4.008, 14.67], [0.003, 8.024, 16.201], [0.003, 4.011, 16.288], [4.017, 8.024, 16.226], [4.016, 4.01, 16.287], [6.026, 6.032, 16.842], [6.027, 1.993, 16.843], [2.004, 6.032, 16.842], [2.004, 1.993, 16.843], [-0.001, 8.025, 19.108], [-0.001, 4.011, 19.14], [4.013, 8.024, 19.114], [4.013, 4.01, 19.141], [6.02, 6.02, 19.715], [6.02, 2.0, 19.716], [2.005, 6.02, 19.715], [2.006, 2.0, 19.716]]}, "structure_relaxed_in_r2scan": {"lattice_angstrom": [[8.028, 0.0, 0.0], [0.0, 8.028, 0.0], [-2.0, -2.011, 36.278]], "species": ["Ga", "Ga", "Ga", "Ga", "Sc", "Sc", "Sc", "Sc", "Sc", "Sc", "Sc", "Sc", "As", "As", "As", "As", "Al", "Al", "Al", "Al", "As", "As", "As", "As", "Al", "Al", "Al", "Al", "As", "As", "As", "As", "Al", "Al", "Al", "Al", "As", "As", "As", "As", "Al", "Al", "Al", "Al", "As", "As", "As", "As", "Al", "Al", "Al", "Al", "As", "As", "As", "As", "Al", "Al", "Al", "Al", "As", "As", "As", "As", "Al", "Al", "Al", "Al", "As", "As", "As", "As", "Al", "Al", "Al", "As", "As", "As", "As", "Sc", "Sc", "Sc", "Sc", "Sc", "Sc", "Sc", "Sc", "Ga", "Ga", "Ga", "Ga", "Ga", "Ga", "Ga", "Ga", "Sc", "Sc", "Sc", "Sc", "Sc", "Sc", "Sc", "Sc", "Ga", "Ga", "Ga", "Ga"], "cartesian_positions_angstrom": [[2.003, 8.035, -14.959], [2.003, 4.011, -14.959], [6.017, 8.034, -14.961], [6.017, 4.012, -14.961], [8.023, 2.009, -14.346], [4.011, 2.009, -14.346], [4.009, 6.022, -14.348], [8.025, 6.023, -14.348], [2.004, 8.028, -12.221], [2.004, 4.017, -12.221], [6.018, 8.028, -12.222], [6.018, 4.017, -12.222], [8.023, 2.008, -11.548], [4.013, 2.008, -11.548], [4.012, 6.022, -11.55], [8.024, 6.022, -11.55], [6.018, 6.02, -9.936], [6.018, 2.006, -9.935], [2.005, 2.006, -9.937], [2.005, 6.02, -9.937], [2.005, 8.026, -8.534], [6.019, 8.026, -8.533], [6.019, 4.013, -8.533], [2.005, 4.013, -8.534], [4.012, -0.0, -7.109], [8.026, 4.013, -7.108], [8.026, -0.0, -7.108], [4.012, 4.013, -7.108], [4.013, 6.02, -5.688], [4.013, 2.006, -5.688], [8.027, 6.02, -5.688], [8.027, 2.006, -5.688], [6.021, 2.007, -4.257], [6.021, 6.021, -4.257], [2.007, 2.007, -4.257], [2.007, 6.021, -4.257], [6.021, 4.014, -2.838], [6.021, 0.0, -2.838], [2.007, 4.014, -2.838], [2.007, 0.0, -2.838], [0.0, 0.0, -1.419], [0.0, 4.014, -1.419], [4.014, 0.0, -1.419], [4.014, 4.014, -1.419], [0.0, 2.007, 0.0], [0.0, 6.021, 0.0], [4.014, 2.007, 0.0], [4.014, 6.021, 0.0], [2.007, 6.021, 1.419], [2.007, 2.007, 1.419], [6.021, 6.021, 1.419], [6.021, 2.007, 1.419], [2.007, 0.0, 2.838], [2.007, 4.014, 2.838], [6.021, 0.0, 2.838], [6.021, 4.014, 2.838], [4.014, 4.014, 4.257], [4.014, 0.0, 4.257], [8.028, 4.014, 4.257], [8.028, 0.0, 4.257], [4.015, 6.029, 5.668], [4.015, 1.998, 5.668], [8.028, 6.033, 5.682], [8.028, 1.994, 5.682], [2.015, 6.133, 7.114], [2.015, 1.895, 7.115], [6.014, 6.134, 7.115], [6.014, 1.895, 7.115], [2.015, 4.014, 8.391], [6.016, 4.014, 8.391], [2.246, 8.028, 8.648], [5.783, 8.028, 8.648], [8.029, 0.001, 9.511], [0.002, 4.015, 9.728], [4.016, 4.015, 9.755], [0.002, 6.024, 11.298], [0.002, 2.004, 11.298], [4.016, 2.099, 11.388], [4.016, 5.93, 11.389], [2.2, 0.001, 11.616], [5.832, 8.028, 11.616], [2.033, 4.014, 11.959], [6.0, 4.014, 11.959], [0.003, 6.01, 14.061], [0.003, 2.016, 14.061], [4.017, 6.002, 14.109], [4.017, 2.024, 14.108], [6.021, 8.027, 14.522], [2.013, 8.027, 14.522], [2.002, 4.013, 14.674], [6.031, 4.013, 14.674], [0.003, 8.026, 16.183], [0.003, 4.013, 16.271], [4.017, 8.026, 16.206], [4.017, 4.013, 16.292], [6.026, 6.034, 16.841], [6.026, 1.992, 16.841], [2.007, 6.034, 16.842], [2.006, 1.992, 16.841], [0.002, 8.026, 19.104], [0.002, 4.012, 19.138], [4.016, 8.026, 19.111], [4.016, 4.012, 19.141], [6.025, 6.024, 19.696], [6.025, 2.001, 19.696], [2.008, 6.024, 19.696], [2.008, 2.001, 19.695]]}}, {"contact_face": "(010)", "contact_strains_percent": [3.8, -0.8], "area_angstrom2": 80.6, "formula": "Al40As45Ga20Sc33", "electron_barrier_eV": 0.36, "hole_barrier_eV": 1.63, "interface_energy_J_per_m2": -0.48, "rough_electron_barriers_at_the_semiconductors_upper_and_lower_faces_from_the_field_in_its_middle_eV": [0.42, 0.31], "k_mesh": [4, 4, 1], "largest_force_eV_per_angstrom": 0.047, "relaxation_settled": true, "thickest_mixed_layer_angstrom": 2.1, "contact_atoms": 53, "contact_atoms_over_3.6_angstrom_from_the_semiconductors": 30, "structure_from_the_learned_potential": {"lattice_angstrom": [[4.014, 8.028, 0.0], [-8.028, 4.014, 0.0], [1.582, -2.415, 37.649]], "species": ["Ga", "Ga", "Ga", "Ga", "Ga", "Sc", "Sc", "Sc", "Sc", "Sc", "Sc", "Sc", "Sc", "Sc", "Sc", "As", "As", "As", "As", "As", "Sc", "Sc", "Al", "Al", "Al", "Al", "Al", "As", "As", "As", "As", "As", "Al", "Al", "Al", "Al", "Al", "As", "As", "As", "As", "As", "Al", "Al", "Al", "Al", "Al", "As", "As", "As", "As", "As", "Al", "Al", "Al", "Al", "Al", "As", "As", "As", "As", "As", "Al", "Al", "Al", "Al", "Al", "As", "As", "As", "As", "As", "Al", "Al", "Al", "Al", "Al", "As", "As", "As", "As", "As", "Al", "Al", "Al", "Al", "Al", "As", "As", "As", "As", "As", "Al", "Al", "Al", "Al", "Al", "Sc", "As", "As", "As", "As", "As", "Sc", "Sc", "Sc", "Sc", "Sc", "Sc", "Sc", "Sc", "Sc", "Sc", "Ga", "Ga", "Ga", "Ga", "Ga", "Ga", "Ga", "Ga", "Ga", "Ga", "Sc", "Sc", "Sc", "Sc", "Sc", "Sc", "Sc", "Sc", "Sc", "Sc", "Ga", "Ga", "Ga", "Ga", "Ga"], "cartesian_positions_angstrom": [[-1.18, 8.793, -15.609], [1.235, 5.576, -15.582], [-1.938, 3.182, -15.574], [-4.353, 6.399, -15.54], [-7.581, 3.978, -15.543], [1.643, 8.395, -15.066], [-4.764, 3.588, -15.044], [-1.568, 5.991, -14.981], [0.876, 2.777, -14.971], [-3.99, 9.195, -14.961], [-1.232, 8.931, -12.839], [1.297, 5.63, -12.789], [-2.007, 3.082, -12.75], [-7.581, 3.942, -12.695], [-4.272, 6.386, -12.664], [1.571, 8.385, -12.416], [-4.783, 3.626, -12.375], [0.993, 2.713, -12.18], [-4.019, 9.26, -12.112], [-1.487, 5.962, -12.092], [0.009, 7.607, -10.286], [-0.201, 4.153, -10.254], [-1.194, 10.181, -10.184], [2.309, 5.845, -10.145], [-2.454, 2.104, -10.081], [-5.549, 6.04, -10.04], [-2.805, 6.108, -9.915], [-6.008, 4.008, -8.699], [2.1, 7.977, -8.653], [-2.045, 8.135, -8.603], [-6.023, 7.984, -8.519], [-2.097, 4.112, -8.438], [-7.978, 4.003, -7.184], [0.026, 7.989, -7.136], [-4.118, 4.023, -7.08], [-3.99, 8.033, -7.077], [-0.024, 4.05, -7.025], [-0.005, 10.01, -5.722], [-4.02, 6.026, -5.676], [-4.011, 10.058, -5.707], [-0.001, 1.98, -5.723], [0.008, 6.046, -5.661], [2.007, 6.021, -4.257], [-2.007, 2.007, -4.257], [-2.007, 6.021, -4.257], [-2.007, 10.034, -4.257], [-6.021, 6.021, -4.257], [2.007, 8.028, -2.838], [-2.007, 4.014, -2.838], [-2.007, 8.028, -2.838], [-6.021, 4.014, -2.838], [2.007, 4.014, -2.838], [-4.014, 8.028, -1.419], [4.014, 8.028, -1.419], [0.0, 4.014, -1.419], [0.0, 8.028, -1.419], [-4.014, 4.014, -1.419], [-4.014, 10.034, 0.0], [0.0, 2.007, 0.0], [0.0, 6.021, 0.0], [-4.014, 2.007, 0.0], [-4.014, 6.021, 0.0], [-2.007, 6.021, 1.419], [-2.007, 10.034, 1.419], [-6.021, 6.021, 1.419], [2.007, 6.021, 1.419], [-2.007, 2.007, 1.419], [-2.007, 8.028, 2.838], [-6.021, 4.014, 2.838], [2.007, 4.014, 2.838], [2.007, 8.028, 2.838], [-2.007, 4.014, 2.838], [0.0, 4.014, 4.257], [0.0, 8.028, 4.257], [-4.014, 4.014, 4.257], [-4.014, 8.028, 4.257], [0.0, 0.0, 4.257], [-0.051, 6.033, 5.685], [-4.052, 2.004, 5.718], [-4.056, 6.015, 5.716], [-3.942, 10.04, 5.68], [0.065, 1.994, 5.686], [2.025, 6.012, 6.957], [-1.975, 2.054, 6.988], [-2.062, 6.078, 7.118], [-6.018, 5.981, 7.2], [-2.006, 10.013, 7.222], [2.049, 8.004, 8.424], [1.991, 4.093, 8.429], [-2.094, 4.056, 8.503], [-2.069, 7.992, 8.712], [-6.048, 3.962, 8.78], [0.079, 8.265, 9.931], [0.091, 4.388, 9.955], [-4.11, 11.264, 9.97], [-4.207, 8.545, 9.994], [-4.102, 3.113, 10.087], [-1.531, 2.078, 10.105], [0.403, 6.372, 11.791], [-5.101, 7.221, 12.038], [-0.414, 0.69, 12.099], [-2.79, 3.982, 12.096], [-1.988, 9.674, 12.178], [-2.36, 6.842, 12.441], [-5.603, 4.431, 12.494], [-4.761, 9.963, 12.537], [0.102, 3.486, 12.563], [0.689, 9.26, 12.591], [0.415, 6.367, 14.733], [-5.165, 7.21, 14.792], [-2.792, 3.973, 14.817], [-0.39, 0.744, 14.827], [-1.981, 9.598, 14.847], [-2.367, 6.779, 15.318], [-5.596, 4.398, 15.336], [0.025, 3.571, 15.352], [-4.806, 9.998, 15.363], [0.831, 9.178, 15.38], [-3.989, 5.588, 16.972], [1.624, 4.782, 16.983], [-0.775, 7.969, 16.984], [-3.188, 11.215, 16.988], [-1.579, 2.368, 16.998], [-3.586, 8.388, 17.572], [2.024, 7.583, 17.579], [-4.393, 2.776, 17.586], [-6.796, 5.993, 17.582], [-1.18, 5.178, 17.574], [-3.99, 5.577, 19.86], [1.619, 4.77, 19.858], [-0.792, 7.984, 19.856], [-3.178, 11.198, 19.859], [-1.577, 2.375, 19.868], [-3.581, 8.381, 20.452], [2.033, 7.591, 20.434], [-4.394, 2.776, 20.47], [-6.797, 5.978, 20.445], [-1.193, 5.171, 20.444]]}, "structure_relaxed_in_r2scan": {"lattice_angstrom": [[4.014, 8.028, 0.0], [-8.028, 4.014, 0.0], [1.612, -2.435, 37.585]], "species": ["Ga", "Ga", "Ga", "Ga", "Ga", "Sc", "Sc", "Sc", "Sc", "Sc", "Sc", "Sc", "Sc", "Sc", "Sc", "As", "As", "As", "As", "As", "Sc", "Sc", "Al", "Al", "Al", "Al", "Al", "As", "As", "As", "As", "As", "Al", "Al", "Al", "Al", "Al", "As", "As", "As", "As", "As", "Al", "Al", "Al", "Al", "Al", "As", "As", "As", "As", "As", "Al", "Al", "Al", "Al", "Al", "As", "As", "As", "As", "As", "Al", "Al", "Al", "Al", "Al", "As", "As", "As", "As", "As", "Al", "Al", "Al", "Al", "Al", "As", "As", "As", "As", "As", "Al", "Al", "Al", "Al", "Al", "As", "As", "As", "As", "As", "Al", "Al", "Al", "Al", "Al", "Sc", "As", "As", "As", "As", "As", "Sc", "Sc", "Sc", "Sc", "Sc", "Sc", "Sc", "Sc", "Sc", "Sc", "Ga", "Ga", "Ga", "Ga", "Ga", "Ga", "Ga", "Ga", "Ga", "Ga", "Sc", "Sc", "Sc", "Sc", "Sc", "Sc", "Sc", "Sc", "Sc", "Sc", "Ga", "Ga", "Ga", "Ga", "Ga"], "cartesian_positions_angstrom": [[-1.206, 8.808, -15.573], [1.213, 5.59, -15.546], [-1.955, 3.194, -15.53], [-4.374, 6.408, -15.51], [-7.601, 3.988, -15.514], [1.625, 8.403, -15.045], [-4.788, 3.613, -15.018], [-1.596, 6.002, -14.963], [0.862, 2.78, -14.958], [-4.018, 9.207, -14.932], [-1.264, 8.955, -12.82], [1.302, 5.624, -12.786], [-2.029, 3.098, -12.732], [-7.597, 3.956, -12.716], [-4.275, 6.428, -12.672], [1.57, 8.388, -12.381], [-4.796, 3.656, -12.346], [0.968, 2.746, -12.184], [-4.028, 9.269, -12.092], [-1.503, 5.953, -12.049], [-0.026, 7.641, -10.29], [-0.209, 4.154, -10.253], [-1.127, 10.186, -10.205], [2.296, 5.866, -10.128], [-2.409, 2.1, -10.026], [-5.557, 6.012, -10.06], [-2.812, 6.106, -9.889], [-6.008, 3.981, -8.7], [2.104, 7.976, -8.629], [-2.024, 8.104, -8.558], [-6.01, 7.974, -8.512], [-2.081, 4.114, -8.405], [-7.966, 3.993, -7.191], [0.032, 7.982, -7.135], [-4.127, 4.005, -7.095], [-3.984, 8.025, -7.071], [-0.004, 4.05, -7.024], [-0.003, 10.006, -5.704], [-4.025, 6.012, -5.666], [-4.01, 10.054, -5.693], [0.002, 1.975, -5.709], [0.018, 6.042, -5.642], [2.007, 6.021, -4.257], [-2.007, 2.007, -4.257], [-2.007, 6.021, -4.257], [-2.007, 10.034, -4.257], [-6.021, 6.021, -4.257], [2.007, 8.028, -2.838], [-2.007, 4.014, -2.838], [-2.007, 8.028, -2.838], [-6.021, 4.014, -2.838], [2.007, 4.014, -2.838], [-4.014, 8.028, -1.419], [4.014, 8.028, -1.419], [0.0, 4.014, -1.419], [0.0, 8.028, -1.419], [-4.014, 4.014, -1.419], [-4.014, 10.034, 0.0], [0.0, 2.007, 0.0], [0.0, 6.021, 0.0], [-4.014, 2.007, 0.0], [-4.014, 6.021, 0.0], [-2.007, 6.021, 1.419], [-2.007, 10.034, 1.419], [-6.021, 6.021, 1.419], [2.007, 6.021, 1.419], [-2.007, 2.007, 1.419], [-2.007, 8.028, 2.838], [-6.021, 4.014, 2.838], [2.007, 4.014, 2.838], [2.007, 8.028, 2.838], [-2.007, 4.014, 2.838], [0.0, 4.014, 4.257], [0.0, 8.028, 4.257], [-4.014, 4.014, 4.257], [-4.014, 8.028, 4.257], [0.0, 0.0, 4.257], [-0.05, 6.036, 5.67], [-4.048, 2.004, 5.698], [-4.047, 6.019, 5.704], [-3.948, 10.042, 5.668], [0.061, 1.996, 5.668], [2.018, 6.016, 6.973], [-1.973, 2.052, 6.994], [-2.053, 6.08, 7.132], [-6.02, 5.99, 7.206], [-2.002, 10.012, 7.225], [2.049, 8.014, 8.425], [2.004, 4.094, 8.432], [-2.079, 4.052, 8.473], [-2.059, 7.996, 8.697], [-6.047, 3.971, 8.749], [0.074, 8.26, 9.983], [0.083, 4.405, 9.937], [-4.094, 11.289, 9.991], [-4.178, 8.548, 10.006], [-4.146, 3.085, 10.102], [-1.565, 2.084, 10.115], [0.368, 6.331, 11.811], [-5.103, 7.206, 12.015], [-0.427, 0.695, 12.083], [-2.793, 3.951, 12.087], [-1.991, 9.676, 12.135], [-2.37, 6.854, 12.477], [-5.598, 4.416, 12.507], [-4.769, 9.946, 12.554], [0.098, 3.494, 12.568], [0.692, 9.243, 12.603], [0.422, 6.358, 14.694], [-5.167, 7.204, 14.775], [-2.79, 3.945, 14.811], [-0.373, 0.736, 14.812], [-1.97, 9.583, 14.831], [-2.365, 6.763, 15.302], [-5.585, 4.381, 15.324], [0.027, 3.559, 15.345], [-4.802, 9.99, 15.346], [0.839, 9.161, 15.373], [-3.986, 5.581, 16.961], [1.632, 4.776, 16.97], [-0.769, 7.95, 16.962], [-3.188, 11.204, 16.972], [-1.571, 2.358, 16.991], [-3.576, 8.383, 17.547], [2.031, 7.572, 17.558], [-4.398, 2.758, 17.56], [-6.791, 5.975, 17.561], [-1.177, 5.166, 17.544], [-3.98, 5.573, 19.839], [1.628, 4.766, 19.837], [-0.79, 7.982, 19.828], [-3.177, 11.188, 19.833], [-1.567, 2.372, 19.85], [-3.574, 8.382, 20.42], [2.036, 7.589, 20.408], [-4.393, 2.768, 20.424], [-6.79, 5.972, 20.426], [-1.186, 5.17, 20.422]]}}], "notes_on_the_results": {"notes": ["in cells 1 and 2 the two interfaces together are rich in the semiconductor's anions, as the search could choose among a face's endings and add atoms; a real contact with fewer to draw on could have another barrier", "at electron barriers under 0.04 eV the Fermi level is inside r²SCAN's own conduction band, whose electrons may hold the barrier up", "in 1 of its 2 cells the two crystals have mixed, so the interface isn't abrupt: the barrier there is that of the mixed layer found, and not of the contact's own crystal and face, and the interface energy includes the heat of that reaction, as far as this thin cell and short search let it go", "the search could add or remove atoms at the chemical potentials given, as if from a reservoir, and the interface energy includes what that gained; had the two crystals been their only source, with pure elements left over, the same cells would give 0.62 J/m², or less if those elements reacted in turn"]}, "run_times": ["structure search with the learned potential PET-MAD, 5 runs (105 to 143 atoms): 459 to 884 s each on 16 vCPUs (AMD EPYC).", "r²SCAN relaxation in our DFT code, 2 runs (107 to 138 atoms): 67 to 112 s each on 16 vCPUs (AMD EPYC, Intel Xeon).", "r²SCAN single point in our DFT code (107 atoms): 349 s on 16 vCPUs (AMD EPYC).", "r²SCAN single point in our DFT code (138 atoms): 168 s on 16 vCPUs (AMD EPYC)."]}